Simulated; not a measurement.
{"formula": "Ca4AgAl3", "space_group": "Pmm2", "property": "optical response and colour of a metal", "method": {"name": "r²SCAN", "program": "dft", "known_error": "In our tests on 21 metals, its reflectance near 633 nm missed the measured one by 4 percentage points in the median, but by 19 to 28 in copper, TiN and AuAl₂, and in an earlier test by 38 in VN."}, "notes": ["The spectrum is that of independent particles, without local fields or spin–orbit coupling. The free electrons' damping isn't calculated, but taken as 0.1 eV. The transitions between bands are smeared by 0.1 eV, and their lifetimes, which would smooth peaks and dips, are left out.", "A reflectance is a flat surface's at normal incidence, and the colour is that of its mirror reflection in daylight. They and ε are means over polarisations. The film is free-standing and has that mean ε, and the sunlight is AM1.5G. The sphere is far smaller than the wavelength, and a value for a range is a mean over photon energy. The dip is the lowest clear local minimum from 390 to 750 nm, and its place is only rough.", "The lowest plasmon is taken as the first energy at which ε₁ rises through zero with an ε₂ under 2, or under 5 if that zero is sharp. The strongest peak of energy loss can lie far higher. Over 8 eV ε₁ often grazes zero, so the plasmon can be many eV wide, and another zero could have counted. Its energy hasn't been tested against measurement."], "structure": {"cell": {"a": 4.169, "b": 4.523, "c": 11.744}, "sites": [["Ca", "1a", 0, 0, 0], ["Ca", "1b", 0, 0.5, 0.2985], ["Ca", "1c", 0.5, 0, 0.5032], ["Ca", "1d", 0.5, 0.5, 0.7965], ["Ag", "1a", 0, 0, 0.7075], ["Al", "1b", 0, 0.5, 0.5883], ["Al", "1c", 0.5, 0, 0.2139], ["Al", "1d", 0.5, 0.5, 0.0846]], "relaxed_in": "r²SCAN", "starting_structure": "a calculated one from the Alexandria database"}, "values": {"unscreened_plasma_energy_of_free_electrons_eV": 3.75, "least_unscreened_plasma_energy_over_polarisations_eV": 1.51, "polarisation_of_plasmon_and_onset": "along a", "lowest_plasmon_eV": 11.32, "interband_onset_eV": null, "reflectance_percent": {"450 nm": 62, "550 nm": 61, "633 nm": 63, "650 nm": 64}, "permittivity_at_633_nm": {"ε1": -8.3, "ε2": 12}, "dip_in_reflectance": {"wavelength_nm": 530, "reflectance_percent": 59}, "interband_ε2": {"0.5 eV": 50, "0.75 eV": 40, "1 eV": 33, "1.25 eV": 22, "1.5 eV": 17, "2 eV": 11, "3 eV": 4.1, "5 eV": 4.8}, "plasmonic_quality_−ε1/ε2_at_633_nm": 0.72, "colour_CIELAB": {"L*": 83, "a*": 2, "b*": 1, "C*": 2}, "sunlight_absorbed_by_an_opaque_piece_percent": 34, "daylight_through_a_10_nm_film_percent": 39, "width_of_hyperbolic_range_eV": 0.0, "absorption_of_a_small_sphere_in_water_um2_per_um3": {"400 to 700 nm": 37, "700 to 1350 nm": 5.7}, "mean_interband_ε2_from_800_to_2500_nm": 30}, "ground_state": {"method": "r²SCAN", "program": "dft", "energy_above_hull_meV_per_atom": 50, "magnetic_order": "none"}, "notes_on_the_results": {"notes": ["The free electrons' plasma energy is 3.75 eV (5.1 along a, 3.8 along b and 1.5 along c). The plasmon is given for light polarised along a, where the crystal conducts best. That polarisation's ε₁ first rises through zero at 3.99 eV, but with an ε₂ of 3.2 that is too damped to count as a plasmon. With such a loss a zero counts only if its width is under a fifth of its energy, and this one's width is 3.85 eV. The lowest zero that is sharp, or has little loss, is the plasmon at 11.32 eV.", "Up to 8 eV, the mean ε₂ of the transitions between bands has a local peak of 4.9 at 5.3 eV. For light polarised along a, the ε₂ of the transitions between bands is already over 1 at 0.3 eV, the lowest energy that is looked at, so no onset is given. A clear window, in which it stays under 1 just above the plasmon, is looked for only where the plasmon lies under 5 eV.", "At 633 nm, by axis, ε is −4.8 + 9.1i along a, −9.9 + 9.3i along b and −10 + 16i along c. Depending on the polarisation, it reflects 55% along a, 69% along b and 65% along c, a contrast of 14 points.", "Between 0.5 and 5 eV, a small sphere of it in water absorbs with its most prominent peak at 3.36 eV, where its cross-section for each volume is 92 μm² per μm³ and ε is −2.3 + 3.3i for the polarisation that absorbs most. The sphere's plasmon needs ε₁ near −3.5 and a small ε₂.", "From 3.61 eV to 5.28 eV, ε₁ is negative for one polarisation and positive for another, and that is the widest of several such stretches. But to count as hyperbolic it has to be larger in size than ε₂ in both, and no such range is 0.05 eV wide. Within that stretch it comes nearest at 3.79 eV, where ε is −0.72 + 2.9i along a, −1.1 + 4.2i along b and 0.89 + 3.5i along c."]}, "run_times": {"this_property": ["r²SCAN single point with independent-particle optics (8 atoms, 288 k-points, 144-point k-mesh for the optics, 118 bands, k·p interpolation between the k-points): 87 s on 4 vCPUs (AMD EPYC)."]}}